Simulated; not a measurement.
{"fragment": "Si2H6", "formula": "Si2H6", "face": "CoSi₂(110)", "about": "Part of a network of reactions for the thermal atomic layer deposition of CoSi2 on itself. The slab was cut from the crystal at rev-vdW-DF2's lattice (a = 5.349 Å), and is 7.6 Å thick, with its lowest 60% of atoms held and Co and Si outermost. In rev-vdW-DF2 its surface energy is 16% above that of the lowest face that was tried, (111), at chemical potentials midway between those of the film's equilibria with its two neighbouring solids. In rev-vdW-DF2's tests of this slab with Cl, CO and an adatom, a finer k-mesh than the energies' moved an energy of adsorption by up to 0.03 eV (1.8%), a wider cell (where the site was the same) by 0.02 eV (1.3%), and more held layers by 0.03 eV (1.8%), where the percentages are of those energies' mean size.", "method": "Plane-wave PAW DFT. rev-vdW-DF2 made the structures and vibrations, from starts that learned potentials proposed, and r²SCAN+rVV10, optB88-vdW and RPBE are single points on those structures. optB88-vdW is close kin to rev-vdW-DF2, so their agreement shows little, and RPBE has no dispersion, so it binds large fragments too weakly. A star marks what is adsorbed. Each fragment is alone in its cell on a clean face, where a film that grows is crowded and rough. Energies are electronic, with no zero-point energy unless they say so. The slab is Co30Si60, with its lowest 54 atoms held, in a cell of 1.21 nm² by 27.5 Å, with a dipole correction. Its k-mesh is 2×2 shifted for structures and 3×3 shifted for energies, which are extrapolated from a Gaussian smearing of 0.2 eV. Each energy had a search for lower electronic states. rev-vdW-DF2's also tested for a magnet, and the other methods have spin only where it found one. Free molecules and solids were relaxed in rev-vdW-DF2 too, in cells and meshes of their own, and each method has one cutoff for them and the slab. Atoms count as bonded within 1.22 times the sum of their covalent radii plus 0.1 Å, and hollows of different stacking aren't told apart. Wavenumbers are with the slab held still, so by the reduced mass the stretch of a bond to one of its atoms is too low, by up to about half where that atom is much the lighter.", "search": "The learned potential PET-MAD relaxed 40 starts, which were made by bringing the free molecule down onto the face, so a form that lies behind a barrier isn't among them. It then tried 16 changes to the lowest. Another learned potential relaxed 96 more starts. DFT relaxed 5 of the proposed structures.", "known_errors": ["Against 9 binding energies of H, O and small molecules on Ru, Rh and Ir, derived from measurements, the mean absolute error was 0.33 eV (29% of the mean size) in rev-vdW-DF2, 0.49 (43%) in r²SCAN+rVV10, 0.33 (29%) in optB88-vdW and 0.29 (25%) in RPBE. In rev-vdW-DF2, all of them were too strong. RPBE's error is mostly that of NH₃ and two alkanes, which it binds too weakly or not at all. In rev-vdW-DF2, 7 differences between them of over 0.2 eV (0.61 on average) were 25% off, and 100% had the right sign. So rev-vdW-DF2 missed our pass mark (0.2 eV and 25%, with differences under 50% off and 85% right in sign). Trends between faces are barely tested. No measured case had a halogen, a precursor or a large ligand, or was on Mo or a compound.", "A random 75 early fragments were searched again, about three times as hard and from another seed. In rev-vdW-DF2 that found a state over 0.1 eV lower (3% of a mean formation energy) in 6 of them, by at most 0.8 eV. The larger ones among them had had about 50 to 65 starts on PET-MAD, where later ones have 112."], "first_starts_that_became_something_else_on_PET-MAD": {"SiH2SiH2* + 2 H*": 22, "2 SiH2* + 2 H*": 11, "SiH3SiH2* + H*": 4, "SiH3* + SiH2* + H*": 1}, "outcome": "No minimum was found in which it stays whole. In rev-vdW-DF2 the lowest of its starts relaxed to 2 SiH2* + 2 H*.", "run_times": ["a search for a fragment's poses with the learned potential PET-MAD (98 atoms): 505 s on 16 vCPUs (AMD EPYC).", "relaxations with a learned potential, and not DFT (98 atoms): 24 s on one shared H100.", "rev-vdW-DF2 relaxation of a slab, 6 runs (90 to 98 atoms): 25 to 554 s each on 16 vCPUs (AMD EPYC, Intel Xeon).", "rev-vdW-DF2 single point on a slab, with a search for lower electronic states, 2 runs (90 atoms): 54 to 509 s each on 16 vCPUs (Intel Xeon).", "r²SCAN+rVV10 single point on a slab, with a search for lower electronic states (90 atoms): 262 s on 16 vCPUs (Intel Xeon).", "optB88-vdW single point on a slab, with a search for lower electronic states (90 atoms): 86 s on 16 vCPUs (AMD EPYC).", "RPBE single point on a slab, with a search for lower electronic states (90 atoms): 65 s on 16 vCPUs (AMD EPYC)."]}